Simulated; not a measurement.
{"formula": "ZrFe4Si2", "space_group": "Pnnm", "property": "shifts of the vibrations at Γ with pressure", "method": {"name": "harmonic modes at Γ, from force constants by displacements in r²SCAN, in cells with 2% less and more volume, with the shape and atoms relaxed, in the same magnetic order", "program": "The DFT code, with our own scripts for the modes and their slopes", "known_error": "In our only test on a metal, Sb, the slope was nearly twice the measured one, while in 14 insulators without moments, half of 62 measured slopes, all under 10 cm⁻¹ per GPa, were met within 0.4."}, "notes": ["A Grüneisen parameter is −d ln ν/d ln V, and a slope is that times the frequency over the bulk modulus, both at zero pressure and 0 K.", "In our tests, two codes' Grüneisen parameters differed by up to 0.15 for lines above 170 cm⁻¹, and mostly by up to 0.4 for those from 90 to 150, and none under 90 was compared. For a line near 90 cm⁻¹ that pressure softens fast, they were −5.9 and −4.4.", "In our tests on 20 non-magnetic metals in r²SCAN, 1.5 times the k-points along each axis changed the highest line's Grüneisen parameter by 3% or less in 18, and by 10 and 14% in the other two.", "The k-points can move a metal's low modes far: in our tests a denser mesh raised one by half in one metal, and made a large imaginary one real in another.", "The remaining notes are on the crystal's structure and ground state.", "r²SCAN puts the magnetic metals Cr, Fe and Co too low in energy beside many of their compounds, so one that has been made can seem unstable, most of all where that element is among its competing phases.", "r²SCAN can give a metal moments that are too large, or that the real one lacks, and can choose the wrong order."], "caution": "Some of these results are doubtful; see the notes after them.", "structure": {"cell": {"a": 6.433, "b": 7.384, "c": 3.958}, "sites": [["Zr", "2a", 0, 0, 0], ["Fe", "4g", 0.1445, 0.3772, 0], ["Fe", "4g", 0.431, 0.1512, 0], ["Si", "4g", 0.2564, 0.6875, 0]], "relaxed_in": "r²SCAN", "starting_structure": "a calculated one from the Materials Project"}, "values": {"highest_mode_slope_cm-1_per_GPa": 4.7, "highest_mode_gruneisen_parameter": 1.66, "least_gruneisen_parameter_of_modes_from_50_cm-1": 0.42, "modes": [{"frequency_cm-1": 108, "symmetry": "B3u", "allowed_in": "infrared", "gruneisen_parameter": 1.1, "slope_cm-1_per_GPa": 0.8, "kinetic_energy_and_motion": "Zr 56%, Fe 35%"}, {"frequency_cm-1": 130, "symmetry": "Au", "allowed_in": "neither Raman nor infrared", "gruneisen_parameter": 1.5, "slope_cm-1_per_GPa": 1.3, "kinetic_energy_and_motion": "Zr 86%"}, {"frequency_cm-1": 130, "symmetry": "Ag", "allowed_in": "Raman", "gruneisen_parameter": 1.1, "slope_cm-1_per_GPa": 1.0, "kinetic_energy_and_motion": "Fe 81%, Si 19%"}, {"frequency_cm-1": 131, "symmetry": "B2g", "allowed_in": "Raman", "gruneisen_parameter": 1.7, "slope_cm-1_per_GPa": 1.5, "kinetic_energy_and_motion": "Fe 82%, Si 18%"}, {"frequency_cm-1": 136, "symmetry": "B2u", "allowed_in": "infrared", "gruneisen_parameter": 1.8, "slope_cm-1_per_GPa": 1.7, "kinetic_energy_and_motion": "Zr 80%, Fe 16%"}, {"frequency_cm-1": 160, "symmetry": "B1u", "allowed_in": "infrared", "gruneisen_parameter": 1.9, "slope_cm-1_per_GPa": 2.1, "kinetic_energy_and_motion": "Zr 74%, Fe 24%"}, {"frequency_cm-1": 161, "symmetry": "B3u", "allowed_in": "infrared", "gruneisen_parameter": 1.6, "slope_cm-1_per_GPa": 1.7, "kinetic_energy_and_motion": "Fe 50%, Zr 46%"}, {"frequency_cm-1": 162, "symmetry": "B2u", "allowed_in": "infrared", "gruneisen_parameter": 1.3, "slope_cm-1_per_GPa": 1.4, "kinetic_energy_and_motion": "Zr 70%, Fe 23%"}, {"frequency_cm-1": 179, "symmetry": "B3u", "allowed_in": "infrared", "gruneisen_parameter": 1.56, "slope_cm-1_per_GPa": 1.9, "kinetic_energy_and_motion": "Zr 53%, Fe 44%"}, {"frequency_cm-1": 181, "symmetry": "Ag", "allowed_in": "Raman", "gruneisen_parameter": 0.71, "slope_cm-1_per_GPa": 0.9, "kinetic_energy_and_motion": "Fe 79%, Si 21%"}, {"frequency_cm-1": 181, "symmetry": "Au", "allowed_in": "neither Raman nor infrared", "gruneisen_parameter": 1.65, "slope_cm-1_per_GPa": 2.0, "kinetic_energy_and_motion": "Fe 86%"}, {"frequency_cm-1": 182, "symmetry": "B1g", "allowed_in": "Raman", "gruneisen_parameter": 1.02, "slope_cm-1_per_GPa": 1.2, "kinetic_energy_and_motion": "Fe 89%"}, {"frequency_cm-1": 206, "symmetry": "B2u", "allowed_in": "infrared", "gruneisen_parameter": 1.35, "slope_cm-1_per_GPa": 1.9, "kinetic_energy_and_motion": "Fe 95%"}, {"frequency_cm-1": 208, "symmetry": "B3g", "allowed_in": "Raman", "gruneisen_parameter": 1.53, "slope_cm-1_per_GPa": 2.1, "kinetic_energy_and_motion": "Fe 88%"}, {"frequency_cm-1": 213, "symmetry": "Ag", "allowed_in": "Raman", "gruneisen_parameter": 1.17, "slope_cm-1_per_GPa": 1.7, "kinetic_energy_and_motion": "Fe 94%"}, {"frequency_cm-1": 217, "symmetry": "B1g", "allowed_in": "Raman", "gruneisen_parameter": 0.42, "slope_cm-1_per_GPa": 0.6, "kinetic_energy_and_motion": "Fe 93%"}, {"frequency_cm-1": 221, "symmetry": "B3g", "allowed_in": "Raman", "gruneisen_parameter": 0.6, "slope_cm-1_per_GPa": 0.9, "kinetic_energy_and_motion": "Fe 83%, Si 17%"}, {"frequency_cm-1": 226, "symmetry": "B2u", "allowed_in": "infrared", "gruneisen_parameter": 1.5, "slope_cm-1_per_GPa": 2.3, "kinetic_energy_and_motion": "Fe 83%"}, {"frequency_cm-1": 231, "symmetry": "B3u", "allowed_in": "infrared", "gruneisen_parameter": 1.78, "slope_cm-1_per_GPa": 2.8, "kinetic_energy_and_motion": "Fe 89%"}, {"frequency_cm-1": 238, "symmetry": "Au", "allowed_in": "neither Raman nor infrared", "gruneisen_parameter": 1.09, "slope_cm-1_per_GPa": 1.8, "kinetic_energy_and_motion": "Fe 75%, Si 23%"}, {"frequency_cm-1": 243, "symmetry": "B3u", "allowed_in": "infrared", "gruneisen_parameter": 0.87, "slope_cm-1_per_GPa": 1.4, "kinetic_energy_and_motion": "Fe 91%"}, {"frequency_cm-1": 248, "symmetry": "B1g", "allowed_in": "Raman", "gruneisen_parameter": 1.69, "slope_cm-1_per_GPa": 2.8, "kinetic_energy_and_motion": "Fe 99%"}, {"frequency_cm-1": 266, "symmetry": "B2u", "allowed_in": "infrared", "gruneisen_parameter": 0.89, "slope_cm-1_per_GPa": 1.6, "kinetic_energy_and_motion": "Fe 92%"}, {"frequency_cm-1": 275, "symmetry": "Ag", "allowed_in": "Raman", "gruneisen_parameter": 1.07, "slope_cm-1_per_GPa": 2.0, "kinetic_energy_and_motion": "Fe 75%, Si 25%"}, {"frequency_cm-1": 276, "symmetry": "B1g", "allowed_in": "Raman", "gruneisen_parameter": 0.64, "slope_cm-1_per_GPa": 1.2, "kinetic_energy_and_motion": "Fe 99%"}, {"frequency_cm-1": 279, "symmetry": "B2g", "allowed_in": "Raman", "gruneisen_parameter": 0.9, "slope_cm-1_per_GPa": 1.7, "kinetic_energy_and_motion": "Fe 93%"}, {"frequency_cm-1": 290, "symmetry": "B1u", "allowed_in": "infrared", "gruneisen_parameter": 1.21, "slope_cm-1_per_GPa": 2.4, "kinetic_energy_and_motion": "Fe 92%"}, {"frequency_cm-1": 299, "symmetry": "B3u", "allowed_in": "infrared", "gruneisen_parameter": 1.57, "slope_cm-1_per_GPa": 3.2, "kinetic_energy_and_motion": "Si 82%"}, {"frequency_cm-1": 307, "symmetry": "B1g", "allowed_in": "Raman", "gruneisen_parameter": 1.34, "slope_cm-1_per_GPa": 2.8, "kinetic_energy_and_motion": "Si 89%"}, {"frequency_cm-1": 312, "symmetry": "B2u", "allowed_in": "infrared", "gruneisen_parameter": 1.59, "slope_cm-1_per_GPa": 3.3, "kinetic_energy_and_motion": "Si 79%"}, {"frequency_cm-1": 313, "symmetry": "Ag", "allowed_in": "Raman", "gruneisen_parameter": 1.66, "slope_cm-1_per_GPa": 3.5, "kinetic_energy_and_motion": "Si 54%, Fe 46%"}, {"frequency_cm-1": 368, "symmetry": "B1g", "allowed_in": "Raman", "gruneisen_parameter": 1.38, "slope_cm-1_per_GPa": 3.4, "kinetic_energy_and_motion": "Si 90%; stretches Fe–Si"}, {"frequency_cm-1": 377, "symmetry": "B2u", "allowed_in": "infrared", "gruneisen_parameter": 1.57, "slope_cm-1_per_GPa": 4.0, "kinetic_energy_and_motion": "Si 79%, Fe 21%; stretches Fe–Si"}, {"frequency_cm-1": 399, "symmetry": "B1u", "allowed_in": "infrared", "gruneisen_parameter": 1.68, "slope_cm-1_per_GPa": 4.5, "kinetic_energy_and_motion": "Si 76%, Fe 23%; stretches Fe–Si"}, {"frequency_cm-1": 399, "symmetry": "B3u", "allowed_in": "infrared", "gruneisen_parameter": 1.47, "slope_cm-1_per_GPa": 4.0, "kinetic_energy_and_motion": "Si 76%, Fe 24%; stretches Fe–Si"}, {"frequency_cm-1": 401, "symmetry": "B2g", "allowed_in": "Raman", "gruneisen_parameter": 1.54, "slope_cm-1_per_GPa": 4.2, "kinetic_energy_and_motion": "Si 75%, Fe 25%; stretches Fe–Si"}, {"frequency_cm-1": 404, "symmetry": "Ag", "allowed_in": "Raman", "gruneisen_parameter": 1.41, "slope_cm-1_per_GPa": 3.8, "kinetic_energy_and_motion": "Si 76%, Fe 24%; stretches Fe–Si"}, {"frequency_cm-1": 409, "symmetry": "B3g", "allowed_in": "Raman", "gruneisen_parameter": 1.59, "slope_cm-1_per_GPa": 4.4, "kinetic_energy_and_motion": "Si 71%, Fe 29%; stretches Fe–Si"}, {"frequency_cm-1": 416, "symmetry": "Au", "allowed_in": "neither Raman nor infrared", "gruneisen_parameter": 1.66, "slope_cm-1_per_GPa": 4.7, "kinetic_energy_and_motion": "Si 68%, Fe 30%; stretches Fe–Si"}], "bulk_modulus_GPa": 149, "percent_change_of_axes_for_1_percent_of_volume": {"a": 0.3, "b": 0.39, "c": 0.31}}, "ground_state": {"method": "r²SCAN", "program": "dft", "energy_above_hull_meV_per_atom": 19, "magnetic_order": "ferromagnetic"}, "notes_on_the_results": {"notes": ["If it's really a metal, free electrons largely hide the infrared lines.", "A separate calculation of its harmonic spectrum, by frozen waves, found no imaginary mode at its own wavevectors.", "The remaining notes are on the crystal's structure and ground state.", "The crystal's relaxation began in space group P4_2/mnm with 14 atoms in the primitive cell, and didn't keep that symmetry."]}, "run_times": {"this_property": ["r²SCAN relaxation in a fixed cell, 8 runs (14 atoms, 480 k-points, spin-polarised): from 24 s (2 steps) to 45 s (4 steps) on 16 vCPUs (AMD EPYC), summing to 4.8 min.", "r²SCAN finite-difference Γ-point phonons with their ground state, 3 runs (14 atoms, 480 k-points, spin-polarised): 20 to 23 min each on 16 vCPUs (AMD EPYC), summing to 65 min.", "Together these used 19 vCPU-hours."]}}